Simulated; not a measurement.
{"formula": "Si2ON2", "space_group": "Cmc2_1", "property": "the elastic constants, and the bulk, shear and Young's moduli", "method": {"name": "small strains, starting from the crystal as relaxed in optB88-vdW", "program": "VASP 6.6.1", "run_in": "optB88-vdW", "as_run": ["VASP strained the relaxed crystal, in optB88-vdW."], "in_general": "The cell is strained slightly along each independent direction, its atoms are relaxed, and the elastic constants are read from the stresses, in the ground state's own method and magnetic order. The moduli are Hill's means for a dense polycrystal at 0 K. They say how a perfect crystal gives at first, and nothing of when it yields or breaks. Our DFT code, VASP or ABINIT gives the forces and stresses, and our own scripts fit the constants to them. Outside our DFT code they also relax the atoms, and they correct VASP's stress for its cutoff."}, "notes": ["VASP strained the relaxed crystal, in optB88-vdW."], "values": {"bulk_modulus_in_GPa": 118, "shear_modulus_in_GPa": 94, "Young's_modulus_in_GPa": 222}, "structure": {"cell": {"a": 8.929, "b": 5.508, "c": 4.878}, "sites": [["Si", "8b", 0.176, 0.1526, 0], ["O", "4a", 0, 0.2209, 0.0572], ["N", "8b", 0.2154, 0.1247, 0.654]], "relaxed_in": "optB88-vdW", "starting_structure": "a measured one from the Crystallography Open Database"}, "notes_on_the_results": {"notes": ["Elastic constants in GPa (atoms relaxed under strains of about 1%, x along a and y in the plane of a and b): C₁₁ = 284, C₁₂ = 62.6, C₁₃ = 42.8, C₂₂ = 216, C₂₃ = 21.9, C₃₃ = 318, C₄₄ = 135, C₅₅ = 58.4, C₆₆ = 71.8.", "A polycrystal, by Hill's mean: bulk modulus 118 GPa, shear modulus 93.6 GPa, Young's modulus 222 GPa, Poisson's ratio 0.19."]}, "run_times": {"this_calculation": ["The learned potential PET-OMat, finite-difference Hessian to precondition DFT's relaxation, 7 runs (10 atoms): 10 to 13 s each on 4 vCPUs (AMD EPYC), summing to 82 s.", "VASP, optB88-vdW relaxation in a fixed cell for the elastic constants, 7 runs (10 atoms, 160 k-points): from 61 s (2 steps) to 3.4 min (4 steps) on 16 vCPUs, summing to 15 min.", "Together these used 4.1 vCPU-hours."]}}